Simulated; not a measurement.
{"formula": "CaC8O4F4·4H2O", "space_group": "P2_1/m", "property": "spin–orbit splittings at the band edges", "method": {"name": "r²SCAN with spin–orbit coupling", "program": "dft", "known_error": "In our tests on 11 semiconductors with no atom heavier than tellurium, r²SCAN's split-off energies were typically 5% under the measured ones (in Carrier and Wei, arXiv:cond-mat/0403409), while its gaps are usually too narrow, and its spin splittings have had only one test against measurement (Sakano et al., arXiv:1205.3005)."}, "notes": ["The bands, and so the gap, were made self-consistent with spin–orbit coupling, with no atom moved.", "The crystal has an inversion, which with time reversal keeps every level twofold, so no band's spins are split.", "Coordinates of k are in the reciprocal axes of the conventional cell.", "The remaining notes are on the crystal's structure and ground state.", "The gap in r²SCAN+rVV10 is typically 20 to 30% too narrow, by our tests."], "values": {"r²SCAN_gap_without_the_coupling_eV": 3.66, "r²SCAN_gap_with_the_coupling_eV": 3.66, "valence_top_at": "Γ", "conduction_bottom_at": "zone-boundary point k = (0.5, 0, 0)", "valence_spin_splitting_meV": 0, "valence_spin_splitting_coefficient_α_eV_Å": 0, "conduction_spin_splitting_meV": 0, "conduction_spin_splitting_coefficient_α_eV_Å": 0}, "structure": {"cell": {"a": 3.582, "b": 22.436, "c": 6.624, "beta": 93.19}, "sites": [["Ca", "2e", 0.0755, 0.25, 0.4283], ["H", "4f", 0.0169, 0.2158, 0.8552], ["H", "4f", 0.3904, 0.6654, 0.3168], ["H", "4f", 0.4584, 0.6457, 0.542], ["H", "4f", 0.4229, 0.7154, 0.9065], ["C", "4f", 0.0345, 0.5617, 0.9615], ["C", "4f", 0.0721, 0.6273, 0.9193], ["C", "4f", 0.0792, 0.0409, 0.8538], ["C", "4f", 0.115, 0.5195, 0.8163], ["O", "2e", 0.1304, 0.25, 0.7909], ["O", "2e", 0.5503, 0.25, 0.1833], ["O", "4f", 0.0749, 0.1471, 0.2415], ["O", "4f", 0.2593, 0.6576, 0.0514], ["O", "4f", 0.4175, 0.6802, 0.4557], ["F", "4f", 0.1684, 0.0793, 0.71], ["F", "4f", 0.2439, 0.5366, 0.64]], "relaxed_in": "r²SCAN+rVV10", "starting_structure": "a measured one from the Crystallography Open Database"}, "ground_state": {"method": "r²SCAN+rVV10", "program": "dft", "energy_above_hull_meV_per_atom": 215, "magnetic_order": "none"}, "notes_on_the_results": {"notes": ["Without the coupling, neither edge is a threefold level that lies clear of the other bands, so no split-off energy is given.", "The remaining notes are on the crystal's structure and ground state.", "Its volume ends 7% smaller than in the measured structure from which it began. The calculation leaves out thermal and zero-point expansion."]}, "run_times": {"this_property": ["r²SCAN single point, 2 runs (58 atoms): 8 s (21 k-points) and 26 s (72 k-points) on 16 vCPUs (AMD EPYC).", "r²SCAN single point with band energies, 2 runs (58 atoms, 21 k-points): 11 s (bands at 15 k-points) and 31 s (bands at 72 k-points) on 16 vCPUs (AMD EPYC).", "r²SCAN+SOC single point with band energies (58 atoms, 21 k-points, with a search for the band edges over many further k-points): 32 s on 16 vCPUs (AMD EPYC).", "Together these used 29 vCPU-minutes."]}}